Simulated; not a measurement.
{"material": "amorphous SiO₂/largely crystalline HfO₂ with an oxide layer of 75% Ta and 25% Sc", "family": "dipole layers between amorphous silica and largely crystalline hafnia", "design": {"dopant": "Sc", "codopant": "Ta", "share": 75}, "added_cations_1e14_per_cm2": {"Sc": 1.81, "Ta": 5.44}, "method": "Learned potentials made this structure. NEP89 quenched the two films, and PET-MAD relaxed them, and then, with every mass set to 25 u, melted the middle of the stack at 5000 K, held it at 3200 K for 4.5 ps, cooled it to 1400 K in 9 ps and then to 100 K, and relaxed it. r²SCAN at 500 eV (PAW, Γ point, dipole correction) then relaxed it for up to 12 steps, towards 0.12 eV/Å. Atoms tagged 0 stayed where the potentials put them, and those tagged 2 moved as one body. The undoped stacks' and crystalline oxides' values were calculated beforehand in the DFT code, with the same PAW files. A threshold shift is the vacuum step of a blank, which is the same stack with a layer of HfO₂, less this stack's.", "check_against_measurements": "This method missed its check: for six elements, differences between mean shifts were 0.32 V off, where 0.25 was allowed and predicting no change gives 0.44. That supports a large change's direction, and not its size. The other quantities are unchecked. Measured with Sc alone, in other stacks: −0.05 V for a whole film of its oxide, with fixed charge taken out (Adachi et al., ECS Transactions 11(4), 157, 2007).", "limits": "There is no silicon channel, gate metal or fixed charge, and the layer was put at the interface by hand. The potentials have no explicit long-range electrostatics. PET-MAD's energies favour large dipoles more than r²SCAN's do, so it probably exaggerates differences between layers. The slab's free faces can set its gap. The melt's height is fixed by an assumed volume for each oxide, which the added thickness mostly repeats.", "note": "This is one small glass. Its step scatters from glass to glass by 0.6 to 1.2 V, depending on the layer, so only the mean of many is a prediction. A state's shares are as the DFT code divides it among the atoms, and another division would give other shares.", "zero_of_the_shifts": "The blank only adds HfO₂ to HfO₂, which should shift nothing, yet its vacuum step lies 0.26 ± 0.05 V from that of the stack with no layer, for an unknown cause. So the zero of these shifts is unsure by about that much, and those from the blank were mostly more negative than the measured ones. This layer's mean shift is negative from the blank and positive from the stack with no layer, so the calculation doesn't show which way it moves a threshold.", "threshold_shift_of_all_cells_V": {"mean": -0.075, "standard_error": 0.071, "cells": 124, "mean_from_the_stack_with_no_layer": 0.193}, "r2SCAN": {"vacuum_step_hafnia_less_silica_eV": -1.826, "slab_gap_eV": 3.983, "highest_filled_state_shares": {"O": 0.95, "Si": 0.02, "Hf": 0.0, "Ta": 0.02, "Sc": 0.01}, "lowest_empty_state_shares": {"O": 0.34, "Si": 0.01, "Hf": 0.1, "Ta": 0.52, "Sc": 0.03}, "threshold_shift_V": 0.55, "largest_force_left_eV_per_angstrom": 0.047, "dopants": {"Sc": {"effective_coordination_number": 4.85, "oxygen_bond_angstrom": 2.085, "share_of_its_oxygens_on_Si": 0.2, "share_of_its_oxygens_on_Hf": 0.6}, "Ta": {"effective_coordination_number": 4.94, "oxygen_bond_angstrom": 1.929, "share_of_its_oxygens_on_Si": 0.3, "share_of_its_oxygens_on_Hf": 0.52}}, "Si_O_Si_bridges": 42, "oxygens_on_one_Si": 12, "O_O_bonds": 0}, "structure_from_the_learned_potentials": {"cell_angstrom": [10.5, 10.5, 30.0], "elements": "O O O O O O Si O Si Si Si O O O O O Si Si Si O O O O O O Si Si Si O O O Si O O O O Si O O O O Si O O O O Si Si O O Si Si O O Si O O O O O Si Si Si Si O O O Si O O O Si O O Hf O O Hf Hf Hf O O O Hf O O O O Hf O O O Hf O O Hf O O O O Hf O Hf O O Hf O O O O O O Hf Hf Hf O Hf Hf O O O Hf Hf O Hf O O O Hf O Hf O O O O O O O O Hf Hf O O Hf O O O O O Ta O O O O O Ta Ta O O O Ta Ta Sc Ta O Sc O O O O", "tags": "01000110010010111010110110011101111010000110111101110000110000011010101022221112112112212212212122211122122221112211111112221112121121212122221111111111111111111111111111", "positions_angstrom": [[2.609, 7.785, 8.475], [7.909, 4.699, 11.282], [5.663, 5.964, 8.692], [4.306, 8.141, 6.527], [8.296, 1.01, 6.364], [5.034, 6.667, 14.085], [9.452, 0.916, 12.585], [8.242, 5.737, 7.687], [5.286, 4.387, 8.626], [0.521, 6.1, 11.405], [10.488, 8.053, 6.641], [6.395, 3.799, 7.616], [2.203, 2.745, 16.728], [2.153, 3.563, 5.907], [5.161, 3.714, 10.091], [1.251, 9.824, 9.602], [4.401, 5.558, 15.093], [8.825, 5.439, 6.201], [1.282, 8.224, 9.286], [3.838, 4.085, 7.964], [5.642, 0.361, 10.886], [2.776, 5.775, 15.103], [0.274, 1.742, 6.197], [9.933, 0.111, 11.231], [5.674, 1.181, 13.527], [6.728, 1.001, 6.694], [0.624, 3.317, 6.441], [6.522, 7.189, 13.757], [7.854, 6.97, 9.882], [0.633, 2.044, 10.055], [6.477, 1.127, 8.322], [5.286, 0.541, 9.294], [1.414, 5.82, 12.732], [3.767, 10.008, 12.643], [8.693, 2.205, 11.885], [6.797, 8.0, 7.711], [1.003, 3.555, 9.597], [1.538, 8.068, 6.123], [9.853, 0.628, 8.391], [2.889, 5.972, 6.452], [6.051, 10.086, 6.27], [1.52, 6.415, 14.242], [3.99, 1.53, 9.263], [4.785, 4.361, 5.547], [3.913, 2.09, 11.813], [2.54, 3.65, 10.102], [3.848, 2.752, 10.34], [0.143, 0.515, 9.816], [9.567, 6.902, 5.903], [0.315, 4.777, 10.447], [4.769, 0.754, 12.239], [8.057, 6.331, 11.325], [9.976, 4.324, 5.871], [4.895, 9.647, 8.591], [7.15, 6.618, 8.504], [6.222, 2.207, 5.71], [1.282, 9.968, 15.841], [1.229, 7.318, 10.61], [7.487, 4.775, 5.438], [0.604, 3.731, 7.995], [3.409, 4.463, 6.43], [5.507, 8.925, 7.273], [6.265, 3.812, 5.996], [8.454, 3.683, 12.409], [1.765, 8.022, 14.098], [0.049, 7.833, 8.293], [9.66, 4.386, 13.269], [2.859, 7.511, 6.891], [9.551, 6.672, 11.832], [9.984, 9.557, 6.292], [0.018, 1.391, 13.685], [9.77, 0.587, 6.784], [8.883, 3.559, 22.548], [1.89, 8.81, 22.555], [7.133, 10.224, 23.034], [3.633, 1.164, 24.562], [0.333, 7.655, 20.414], [5.473, 0.584, 20.472], [1.781, 4.044, 20.318], [5.385, 2.311, 24.136], [1.449, 9.712, 18.66], [4.788, 4.09, 14.586], [3.639, 8.855, 24.513], [0.248, 0.858, 19.224], [7.467, 3.673, 13.719], [1.886, 6.088, 22.746], [7.136, 6.414, 24.558], [10.478, 4.546, 20.947], [7.135, 4.973, 23.032], [1.886, 3.56, 22.551], [8.978, 1.804, 19.375], [5.388, 3.557, 22.549], [3.634, 10.223, 23.037], [0.589, 7.364, 17.334], [8.885, 8.808, 22.552], [8.69, 2.575, 17.343], [0.136, 6.414, 24.56], [5.384, 0.836, 22.748], [7.135, 1.165, 24.558], [8.762, 5.878, 16.879], [0.17, 5.335, 17.28], [0.206, 5.885, 15.132], [8.884, 2.311, 24.133], [3.636, 3.606, 24.507], [9.983, 3.578, 16.032], [1.887, 7.559, 24.138], [1.886, 0.838, 22.747], [0.134, 1.166, 24.56], [3.637, 6.412, 24.558], [9.167, 9.134, 15.884], [4.455, 2.053, 19.598], [9.733, 4.06, 18.552], [0.135, 10.225, 23.036], [3.636, 4.973, 23.032], [9.12, 8.646, 20.427], [7.08, 9.887, 20.971], [5.51, 3.81, 20.185], [3.742, 6.14, 18.48], [7.7, 1.351, 15.81], [3.652, 10.163, 20.976], [3.536, 7.447, 20.151], [5.386, 7.56, 24.134], [1.885, 2.311, 24.136], [0.134, 8.856, 24.511], [6.079, 2.624, 14.844], [7.165, 3.729, 18.67], [5.441, 9.365, 19.139], [8.885, 0.835, 22.745], [2.002, 8.744, 20.418], [5.384, 8.808, 22.549], [5.753, 7.91, 20.488], [7.612, 7.415, 20.214], [5.386, 6.085, 22.743], [1.63, 2.262, 19.556], [7.133, 8.857, 24.508], [6.455, 9.599, 16.636], [7.135, 3.608, 24.51], [7.159, 4.802, 20.98], [0.132, 3.607, 24.507], [0.135, 4.975, 23.033], [8.886, 7.56, 24.137], [8.886, 6.087, 22.746], [0.166, 10.232, 20.93], [8.63, 3.57, 20.363], [5.618, 6.15, 19.242], [9.406, 9.522, 18.62], [5.148, 2.203, 16.562], [6.719, 2.201, 20.705], [7.414, 3.915, 16.123], [3.717, 2.352, 17.688], [4.128, 9.37, 15.375], [3.685, 7.88, 17.521], [1.814, 5.289, 18.66], [3.67, 0.39, 17.737], [7.646, 6.303, 14.554], [8.803, 4.863, 14.944], [4.682, 9.425, 17.238], [3.653, 4.675, 20.874], [8.395, 0.007, 13.424], [6.668, 8.714, 14.189], [0.18, 9.125, 17.143], [2.742, 9.751, 14.263], [0.949, 1.614, 15.442], [7.717, 9.992, 15.144], [4.233, 4.103, 18.394], [6.867, 5.374, 17.53], [5.022, 5.809, 16.606], [10.256, 1.161, 17.21], [6.882, 6.978, 12.209], [2.597, 1.068, 14.461]]}, "structure_after_r2SCAN": {"cell_angstrom": [10.5, 10.5, 30.0], "elements": "O O O O O O Si O Si Si Si O O O O O Si Si Si O O O O O O Si Si Si O O O Si O O O O Si O O O O Si O O O O Si Si O O Si Si O O Si O O O O O Si Si Si Si O O O Si O O O Si O O Hf O O Hf Hf Hf O O O Hf O O O O Hf O O O Hf O O Hf O O O O Hf O Hf O O Hf O O O O O O Hf Hf Hf O Hf Hf O O O Hf Hf O Hf O O O Hf O Hf O O O O O O O O Hf Hf O O Hf O O O O O Ta O O O O O Ta Ta O O O Ta Ta Sc Ta O Sc O O O O", "tags": "01000110010010111010110110011101111010000110111101110000110000011010101022221112112112212212212122211122122221112211111112221112121121212122221111111111111111111111111111", "positions_angstrom": [[2.609, 7.785, 8.475], [7.81, 4.714, 11.126], [5.663, 5.964, 8.692], [4.306, 8.141, 6.527], [8.296, 1.01, 6.364], [4.851, 6.582, 13.893], [9.257, 0.905, 12.437], [8.242, 5.737, 7.687], [5.286, 4.387, 8.626], [0.453, 6.049, 11.346], [10.488, 8.053, 6.641], [6.395, 3.799, 7.616], [1.96, 2.756, 16.522], [2.153, 3.563, 5.907], [5.151, 3.711, 10.09], [1.251, 9.803, 9.632], [4.213, 5.512, 14.936], [8.825, 5.439, 6.201], [1.277, 8.207, 9.287], [3.838, 4.085, 7.964], [5.623, 0.338, 10.873], [2.598, 5.777, 15.041], [0.274, 1.742, 6.197], [9.827, 0.08, 11.146], [5.572, 1.011, 13.533], [6.728, 1.001, 6.694], [0.624, 3.317, 6.441], [6.335, 7.135, 13.6], [7.893, 7.041, 9.836], [0.641, 2.013, 10.062], [6.477, 1.127, 8.322], [5.283, 0.54, 9.282], [1.334, 5.687, 12.656], [3.622, 9.97, 12.489], [8.492, 2.176, 11.709], [6.797, 8.0, 7.711], [0.988, 3.526, 9.588], [1.538, 8.068, 6.123], [9.853, 0.628, 8.391], [2.889, 5.972, 6.452], [6.051, 10.086, 6.27], [1.343, 6.348, 14.134], [3.987, 1.531, 9.252], [4.785, 4.361, 5.547], [3.915, 2.076, 11.803], [2.52, 3.642, 10.106], [3.838, 2.752, 10.332], [0.137, 0.494, 9.798], [9.567, 6.902, 5.903], [0.244, 4.74, 10.391], [4.691, 0.681, 12.191], [8.009, 6.335, 11.252], [9.976, 4.324, 5.871], [4.895, 9.647, 8.591], [7.15, 6.618, 8.504], [6.222, 2.207, 5.71], [1.009, 9.895, 15.607], [1.193, 7.276, 10.596], [7.487, 4.775, 5.438], [0.604, 3.731, 7.995], [3.409, 4.463, 6.43], [5.507, 8.925, 7.273], [6.265, 3.812, 5.996], [8.274, 3.652, 12.248], [1.524, 7.949, 13.917], [0.049, 7.833, 8.293], [9.476, 4.315, 13.134], [2.859, 7.511, 6.891], [9.494, 6.632, 11.812], [9.984, 9.557, 6.292], [-0.205, 1.417, 13.538], [9.77, 0.587, 6.784], [8.647, 3.354, 22.347], [1.654, 8.604, 22.354], [6.898, 10.018, 22.832], [3.398, 0.958, 24.361], [0.076, 7.53, 20.178], [5.235, 0.445, 20.272], [1.574, 3.921, 20.102], [5.149, 2.105, 23.935], [1.2, 9.605, 18.448], [4.55, 4.03, 14.433], [3.403, 8.65, 24.312], [0.028, 0.751, 19.035], [7.251, 3.651, 13.536], [1.651, 5.883, 22.544], [6.9, 6.209, 24.356], [10.27, 4.371, 20.759], [6.899, 4.768, 22.831], [1.65, 3.355, 22.35], [8.779, 1.72, 19.198], [5.152, 3.352, 22.348], [3.399, 10.017, 22.836], [0.311, 7.312, 17.105], [8.649, 8.602, 22.35], [8.471, 2.498, 17.169], [-0.099, 6.209, 24.358], [5.148, 0.631, 22.546], [6.9, 0.96, 24.357], [8.552, 5.816, 16.724], [-0.04, 5.258, 17.111], [0.016, 5.803, 14.98], [8.648, 2.106, 23.932], [3.401, 3.4, 24.306], [9.749, 3.52, 15.88], [1.652, 7.354, 23.936], [1.65, 0.632, 22.546], [-0.101, 0.96, 24.359], [3.401, 6.207, 24.357], [8.848, 9.132, 15.718], [4.223, 1.901, 19.373], [9.486, 4.009, 18.379], [-0.1, 10.019, 22.835], [3.4, 4.768, 22.83], [8.863, 8.519, 20.197], [6.826, 9.697, 20.764], [5.278, 3.65, 19.977], [3.508, 6.052, 18.245], [7.499, 1.354, 15.656], [3.41, 10.001, 20.773], [3.292, 7.322, 19.931], [5.15, 7.355, 23.932], [1.65, 2.105, 23.934], [-0.101, 8.65, 24.31], [5.876, 2.611, 14.721], [6.934, 3.622, 18.476], [5.176, 9.26, 18.913], [8.65, 0.629, 22.544], [1.744, 8.611, 20.198], [5.148, 8.603, 22.347], [5.511, 7.783, 20.243], [7.379, 7.296, 19.857], [5.15, 5.88, 22.542], [1.437, 2.16, 19.289], [6.897, 8.651, 24.307], [6.148, 9.685, 16.431], [6.9, 3.402, 24.308], [6.913, 4.658, 20.786], [-0.103, 3.402, 24.305], [-0.101, 4.77, 22.832], [8.65, 7.355, 23.935], [8.65, 5.882, 22.544], [-0.053, 10.095, 20.73], [8.416, 3.471, 20.163], [5.363, 6.027, 19.051], [9.162, 9.464, 18.436], [4.899, 2.134, 16.396], [6.478, 2.039, 20.49], [7.186, 3.88, 15.952], [3.441, 2.272, 17.494], [3.859, 9.249, 15.164], [3.436, 7.802, 17.318], [1.583, 5.218, 18.48], [3.324, 0.31, 17.48], [7.445, 6.271, 14.432], [8.59, 4.812, 14.785], [4.393, 9.376, 17.027], [3.428, 4.505, 20.7], [8.203, -0.021, 13.25], [6.422, 8.666, 14.024], [-0.09, 9.072, 16.92], [2.503, 9.681, 14.046], [0.744, 1.572, 15.268], [7.426, 10.005, 14.932], [3.962, 4.0, 18.222], [6.69, 5.329, 17.4], [4.855, 5.743, 16.438], [10.056, 1.089, 17.036], [6.774, 6.954, 12.074], [2.39, 0.995, 14.306]]}, "run_times": ["melt and quench of 2 cells with the learned potential PET-MAD, 64 runs (170 atoms): 2,195 to 5,505 s each on 4 vCPUs (AMD EPYC, Intel Xeon).", "r²SCAN relaxation, 126 runs (170 atoms): 146 to 971 s each on 16 vCPUs (AMD EPYC, Intel Xeon).", "HSE06 single point, 4 runs (170 atoms): 446 to 531 s each on 16 vCPUs (AMD EPYC)."]}